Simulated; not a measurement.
{"formula": "SrP2O6", "space_group": "P2_1", "property": "refractive index and optical absorption", "method": {"name": "r²SCAN by independent particles, moved to HSE06's gap, without excitons, local fields, phonons or spin–orbit coupling", "program": "dft", "known_error": "In our tests on 54 crystals with direct gaps over 1.2 eV, it missed the refractive index measured below the gap by 3% on average, while Abbe numbers were about a quarter too high, and absorption near the edge was often only half the measured."}, "notes": ["The onsets share the error of HSE06's gap. In our tests on 19 crystals other than halides to which it gave over 6 eV, HSE06 missed the measured gap, mostly an edge of absorption, by 0.65 eV on average, and was usually too narrow.", "The remaining notes are on the crystal's structure and ground state.", "A real form can lie above another if it is made at high pressure or temperature. DFT can also misrank two forms, as r²SCAN puts rutile above anatase, and hcp Co above bcc.", "The gap in r²SCAN is typically 20 to 30% too narrow, by our tests."], "structure": {"cell": {"a": 7.392, "b": 18.676, "c": 7.394, "beta": 90.05}, "sites": [["Sr", "2a", 0.0071, 0, 0.0074], ["Sr", "2a", 0.0082, 0.374, 0.493], ["Sr", "2a", 0.494, 0.7487, 0.5083], ["Sr", "2a", 0.4945, 0.6237, 0.0084], ["P", "2a", 0.0093, 0.1721, 0.9459], ["P", "2a", 0.0093, 0.2028, 0.5472], ["P", "2a", 0.0551, 0.0477, 0.4891], ["P", "2a", 0.052, 0.3266, 0.0129], ["P", "2a", 0.4544, 0.0776, 0.4863], ["P", "2a", 0.4534, 0.2967, 0.0118], ["P", "2a", 0.4904, 0.422, 0.5482], ["P", "2a", 0.4877, 0.4519, 0.949], ["O", "2a", 0.032, 0.8726, 0.8451], ["O", "2a", 0.032, 0.5009, 0.6498], ["O", "2a", 0.0415, 0.7495, 0.9772], ["O", "2a", 0.041, 0.6243, 0.5216], ["O", "2a", 0.0503, 0.3565, 0.8265], ["O", "2a", 0.0597, 0.0192, 0.6767], ["O", "2a", 0.0808, 0.1893, 0.7476], ["O", "2a", 0.16, 0.7462, 0.4537], ["O", "2a", 0.1657, 0.139, 0.0418], ["O", "2a", 0.1596, 0.6284, 0.0572], ["O", "2a", 0.165, 0.2348, 0.4484], ["O", "2a", 0.2531, 0.0648, 0.4165], ["O", "2a", 0.2523, 0.3103, 0.08], ["O", "2a", 0.3214, 0.8941, 0.4523], ["O", "2a", 0.3283, 0.4828, 0.0437], ["O", "2a", 0.3454, 0.9967, 0.0486], ["O", "2a", 0.3513, 0.3757, 0.4603], ["O", "2a", 0.42, 0.4363, 0.7484], ["O", "2a", 0.4467, 0.6076, 0.6715], ["O", "2a", 0.4571, 0.1224, 0.6535], ["O", "2a", 0.4578, 0.8745, 0.9767], ["O", "2a", 0.46, 0.7508, 0.8475], ["O", "2a", 0.4569, 0.2678, 0.8244], ["O", "2a", 0.4778, 0.4996, 0.4579]], "relaxed_in": "r²SCAN", "starting_structure": "a calculated one from the Materials Project"}, "values": {"refractive_index_at_long_wavelengths": 1.57, "electronic_permittivity": 2.47, "refractive_index_at_589_nm": 1.58, "refractive_index_at_589_nm_by_polarisation": {"at 21° from a": 1.58, "at 21° from c": 1.58, "along b": 1.59}, "birefringence_at_long_wavelengths": 0.01, "birefringence_at_589_nm": 0.01, "abbe_number": 82, "onset_of_direct_absorption_at_1_per_μm_eV": 8.2, "onset_above_band_gap_eV": 0.54, "onset_of_direct_absorption_at_10_per_μm_eV": 9.48, "direct_absorption_at_589_nm_per_μm": 0, "efficiency_of_an_ideal_solar_cell_0.5_μm_thick_by_direct_absorption_percent": 0.0}, "measured": ["Measured on Sr(PO3)2 (amorphous): refractive index 1.5614 (at 546 nm).", "Measured on Sr(PO3)2 (amorphous): refractive index 1.5591 (at 546.06 nm, melt-quenched glass).", "Measured on Sr(PO3)2 (amorphous): refractive index 1.5614 (at 546 nm, metaphosphate glass)."], "ground_state": {"method": "r²SCAN", "program": "dft", "energy_above_hull_meV_per_atom": 13, "magnetic_order": "none"}, "notes_on_the_results": {"notes": ["Every transition is moved up by 1.15 eV, which makes the least direct gap 7.70 eV, as in HSE06. The band gap in HSE06 is 7.67 eV, and without phonons nothing is absorbed between the two.", "The transition across r²SCAN's least direct gap, at Γ, is weak: its Kane energy 2|p|²/m is 0.28 eV, as a mean over polarisations. That is summed over the 6 transitions within about 0.03 eV of the lowest. The first transition at that point whose mean Kane energy is 1 eV or more lies 1.16 eV higher.", "Direct absorption that is under 1 per μm, but can still matter in a thick piece, begins at the least direct gap of 7.70 eV.", "Some polarisation reaches 1 per μm at 8.10 eV, and at 8.29 eV all of them do, a spread of 0.19 eV. The first polarisation lies at 36° from c and the last along b, 90° apart.", "Up to 15 eV, the mean ε₂, smoothed by 0.1 eV, has a peak of 3.5 at 11.3 eV.", "The remaining notes are on the crystal's structure and ground state.", "The crystal lies 13 meV per atom above another structure of this formula, a measured one (COD 8104077) in space group P2_1/c."]}, "run_times": {"this_property": ["HSE06 single point with band energies (72 atoms, 6 k-points, bands at 7 k-points): 65 s on 32 vCPUs (AMD EPYC).", "r²SCAN single point with independent-particle optics (72 atoms, 16 k-points, 510 bands, k·p interpolation between the k-points): 2.7 min on 16 vCPUs (AMD EPYC).", "r²SCAN single point with independent-particle optics (72 atoms, 16 k-points, 1 k-point for the optics, 200 empty bands): 90 s on 16 vCPUs (AMD EPYC).", "Together these used 1.7 vCPU-hours."]}}